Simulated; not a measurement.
{"formula": "MgAg3Ga7", "space_group": "P3m1", "property": "Bader charges", "method": {"name": "r²SCAN, with Bader's analysis of the density", "program": "our DFT code", "known_error": "In our tests on over 100 crystals, our DFT code's and VASP's mean charges of an element differed by 0.01 e in the median, and by about 0.3 e at most, in perchlorates, where our DFT code's match a calculation with all the electrons."}, "notes": ["Sites are numbered by element in the order of the structure's list, and are given only where an element's atoms differ by 0.05 e or more.", "A Bader charge is not an oxidation state: in a salt it's usually smaller, and in an alloy it also counts how the atoms share the space.", "Our own script averages the atoms' charges, and gives any maximum of the density on a bond between two like atoms of a non-metal or metalloid to those atoms.", "Electrons between the atoms, as in an electride, count as an atom's unless the density has a maximum there."], "structure": {"cell": {"a": 5.945, "c": 6.508}, "sites": [["Mg", "1a", 0, 0, 0], ["Ag", "3d", 0.1679, 0.8321, 0.3461], ["Ga", "1b", "1/3", "2/3", 0.6972], ["Ga", "3d", 0.5098, 0.4902, 0.0245], ["Ga", "3d", 0.8206, 0.1794, 0.6595]], "relaxed_in": "r²SCAN", "starting_structure": "a calculated one from the Alexandria database"}, "values": {"mean_charges_e": {"Mg": 1.56, "Ag": -0.33, "Ga": -0.08}, "charges_of_unlike_sites_e": {"Ga1": 0.04, "Ga2": -0.11, "Ga3": -0.1}, "mean_basin_volumes_Å3": {"Mg": 6.2, "Ag": 20.4, "Ga": 18.8}}, "ground_state": {"method": "r²SCAN", "program": "our DFT code", "energy_above_hull_meV_per_atom": 87, "magnetic_order": "none"}, "run_times": {"this_property": ["Our DFT code, r²SCAN single point with Bader charges (11 atoms, 486 k-points): 37 s on 4 vCPUs (AMD EPYC)."]}}